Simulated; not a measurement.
{"formula": "K3Mg2F7", "space_group": "I4/mmm", "property": "band gap", "method": {"name": "HSE06, without phonons or spin–orbit coupling, but for the values that name the coupling", "program": "dft"}, "notes": ["Coordinates of k are in the reciprocal axes of the conventional cell."], "structure": {"cell": {"a": 3.971, "c": 21.065}, "sites": [["K", "2a", 0, 0, 0], ["K", "4e", 0, 0, 0.186], ["Mg", "4e", 0, 0, 0.4049], ["F", "2b", 0, 0, 0.5], ["F", "4e", 0, 0, 0.3105], ["F", "8g", 0, 0.5, 0.0943]], "relaxed_in": "r²SCAN", "starting_structure": "a calculated one, made by putting other elements into a structure from the Materials Project or the Crystallography Open Database and relaxing it with the learned potential PET-OMat"}, "values": {"band_gap_eV": 9.01, "gap_type": "indirect", "valence_top_at": "zone-boundary point k = (0.5, 0.5, 0)", "conduction_bottom_at": "Γ", "least_direct_gap_eV": 9.21, "least_direct_gap_at": "Γ", "band_gap_with_spin_orbit_eV": 9.01}, "ground_state": {"method": "r²SCAN", "program": "dft", "energy_above_hull_meV_per_atom": 0, "band_gap_eV": 7.68, "magnetic_order": "none"}, "notes_on_the_results": {"notes": ["Spin–orbit coupling doesn't change the gap in r²SCAN on this structure, and so is taken not to change HSE06's."], "on_the_method": {"known_error": "In our tests on 19 halides to which it gave over 6 eV, HSE06 was 2 eV narrower than the measured gap on average."}}, "run_times": {"this_property": ["HSE06 single point with band energies (12 atoms, 49 k-points, bands at 4 k-points): 20 s on 16 vCPUs (Intel Xeon).", "r²SCAN+SOC single point with band energies (12 atoms, 64 k-points, with a search for the band edges over many further k-points): 8 s on 16 vCPUs (AMD EPYC).", "Together these used 7.5 vCPU-minutes.", "Of these, the runs added for a study of the band edges with spin–orbit coupling (methods run: r²SCAN+SOC) used 2.1 vCPU-minutes.", "A calculation may also rest on runs that weren't added for it."]}}